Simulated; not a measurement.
{"formula": "AuSb2", "space_group": "Pnnm", "property": "Mössbauer parameters", "of": {"nucleus": "197Au"}, "method": {"name": "r²SCAN+rVV10", "program": "dft", "known_error": "Those of linear gold(I) were 11 to 38% too small, and those of square-planar gold(III) up to 1.9 mm/s off, most of all where the measured one is near zero."}, "notes": ["Spin–orbit coupling is left out, which can move the gradients at and beside Au and Sb. In our tests it moved some heavy elements' by next to nothing, and Bi's in Bi₂Se₃ by over half.", "The line was fitted to shifts from −1.47 to +2.45 mm/s, so one outside that range may be further off."], "caution": "The crystal's structure or ground state is in some doubt; see the notes after the results.", "values": {"sites": {"Au": {"isomer_shift_mm_per_s": null, "quadrupole_splitting_mm_per_s": -0.63, "Vzz_1e21_V_per_m2": -5.88, "asymmetry": 0.18, "Vzz_axis": "along c"}}}, "structure": {"cell": {"a": 5.424, "b": 6.733, "c": 4.294}, "sites": [["Au", "2a", 0, 0, 0], ["Sb", "4g", 0.2131, 0.3721, 0]], "relaxed_in": "r²SCAN+rVV10", "starting_structure": "a calculated one from the Alexandria database"}, "ground_state": {"method": "r²SCAN+rVV10", "program": "dft", "energy_above_hull_meV_per_atom": 25, "magnetic_order": "none"}, "notes_on_the_results": {"notes": ["The parameters are for atoms at rest. Velocities are for the γ ray of 77.3 keV. The splitting has the sign of eQVzz, for the ground level's tabulated quadrupole moment Q of +547 mb (Stone, IAEA, INDC(NDS)-0833, 2021).", "At Au the isomer shift comes out as +2.50 mm/s.", "By Löwdin's projections in the DFT code, Au's d orbitals hold 9.54 electrons, and dxy + dx²−y² − (dxz + dyz)/2 − dz² is +0.01, with z along the axis of Vzz. These counts move charge from anions to cations, so they compare only between sites with like neighbours, and to about 0.03 electron. A positive imbalance makes Vzz more positive, but uneven p orbitals, which aren't counted, often outweigh it.", "The isomer shift is against a source in Pt, from the density at the nucleus by a straight line that is fitted to the measured shifts of 12 sites. It misses those by nearly a fifth of their range, so the shift isn't given as a value.", "The remaining notes are on the crystal's structure and ground state.", "The crystal lies 25 meV per atom above another structure of this formula, a measured one (COD 9016730) in space group Pa-3."]}, "run_times": {"this_property": ["r²SCAN+rVV10 single point with electric field gradients (6 atoms, 2,464 k-points): 1.8 min on 4 vCPUs (Intel Xeon).", "r²SCAN+rVV10 single point with electric field gradients on a coarser k-mesh as a check (6 atoms, 1,188 k-points): 80 s on 4 vCPUs (Intel Xeon).", "r²SCAN+rVV10 single point (6 atoms, 560 k-points): 44 s on 4 vCPUs (Intel Xeon).", "Together these used 16 vCPU-minutes."]}}